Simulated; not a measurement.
{"title": "H₂O forming from OH and a neighbouring OH, on bare wurtzite ZnO(10-10) (after 2 HCl)", "sort": "an anion's removal by a neighbour's proton", "process": "chemical etching, by neutral molecules or atoms in a vacuum, with no ions, light or solvent", "equation": "*OH + *OH → *O + H₂O(g)", "notation": "A star marks an atom that is bound to the rest of the solid, a dot a dangling bond, and (g) one molecule or atom in the gas.", "surface": "bare wurtzite ZnO(10-10). The surface had already been through *Zn + *O + HCl(g) → *Zn–Cl + *O–H. Then came *Zn + *O + HCl(g) → *Zn–Cl + *O–H. Each earlier step gave the lowest such product that a search found, whatever its barrier. Their halogens were then tried in other places nearby, which gave no form over 0.1 eV lower.", "series": [{"series": "An anion takes a neighbour's proton and leaves (the earlier steps: 2 × HCl)", "what_changes": "the surface and its site", "here": "bare wurtzite ZnO(10-10); OH"}], "method": {"slab": "The slab was cut from the bulk crystal, with 4 bilayers, of which the lowest 2 are held. Its back is bare and relaxed. For this record DFT relaxed all but the 64 held atoms of the slab's 132 (Zn₆₄H₂O₆₄Cl₂), in a periodic cell of 12.90 by 10.39 Å at 90° (1.34 nm²) that is 25 Å high.", "dft": "Plane-wave PAW DFT, with a cutoff of 540 eV (around which the plane waves fade out), the Γ point alone, Gaussian smearing of 0.01 eV and a dipole correction. Each gas is one molecule in a box, at the same cutoff. Structures were converged on r²SCAN+rVV10's own forces, to 0.03 eV/Å unless a doubt says otherwise, by our optimiser, in which a learned potential only chooses the next point. Each energy is then a single point with a search for lower electronic states, magnetic ones included. The values in HSE06-D3(BJ), rev-vdW-DF2, RPBE and ωB97M-V are such single points on r²SCAN+rVV10's structures, and not those methods' own minima or saddles. RPBE has no dispersion term, so can put a state that dispersion binds, as it does a large adsorbed molecule, far too high.", "search": "Paths were searched with the potential PET-MAD (PET-MAD-S 1.6, learned from r²SCAN without spin), with D3(BJ) added. From 2 choices of reacting atoms it relaxed 96 poses with the bonds half made, tried to climb from 2 of them to saddles, and drove the bonds from 10 other starts, and found 12 paths, repeats included. 3 of the lowest paths were then tried in DFT. The record gives the lowest, preferring those without side reactions. Each saddle has a negative curvature in DFT, and was followed down on both sides. A lower path, or another reaction altogether, may exist. Beside those counts, a second search from 22 new starts, with another learned potential, offered DFT one further path. The lowest product was also sought by a second search, from new starts.", "zero_point_terms": "They are harmonic, from the vibrations of 17 atoms at and around the reacting bonds, with all the others held.", "warnings": "The optimiser's points go through the program's interface for dynamics, which can warn of a trajectory's energy whenever the search jumps to an unrelated structure. A real change of electronic state at a given structure shows against its single point, and is then listed as a doubt."}, "known_errors": ["This sort of step hasn't been checked against measurements. Where 17 saddles from the same search were set against experiments, mostly for small molecules on silicon and metals, r²SCAN+rVV10's energy from the gas was off by 0.38 eV on average (70% of their mean size), and too low in 16.", "In a random 44 steps with a whole barrier, a harder search from another seed moved that by a mean 0.04 eV (3%), and lowered no highest saddle by over 0.05 eV, but in two it found only a barrier 0.3 or 0.5 eV (5 or 48%) higher. Of eight with a partial or stray path, it lowered one by 1.05 eV (75% of those barriers' mean). Of 11 with no barrier, it gave a saddle in one. ", "Energies are electronic ones, extrapolated to no smearing, with no zero-point, thermal or entropy terms and no spin–orbit coupling. They hold for this slab and coverage, and the slab's size wasn't varied for this case.", "A surface that earlier steps prepared may not be in its lowest form. "], "reacting_bonds": {"mechanism_searched": "A proton moves from OH to OH, which leaves as H₂O.", "site_and_mechanism": "directly", "bonds_to_form": ["O127–H130"], "bonds_to_break": ["O121–H130"], "bonds_free_to_break_or_stay": ["O127–Zn97", "O127–Zn103", "O127–Zn119"]}, "outcome": "One saddle was found on the path. The step's largest rise is from the surface before the step to the products apart. Once what leaves is taken away, Cl129 moves by 2.3 Å and bonds to Zn97 and Zn103. No path with both motions was calculated, and one may rise higher.", "values": [{"quantity": "barrier", "definition": "The energy of the saddle less that of the surface before the step.", "eV": {"r²SCAN+rVV10": 1.94, "HSE06-D3(BJ)": 1.99, "rev-vdW-DF2": 1.78, "RPBE": 1.72, "ωB97M-V": 2.1}, "agreement": "The slab's 4 methods with dispersion span 0.32 eV, or 16% of r²SCAN+rVV10's value.", "zero_point_term_to_add_eV": {"r²SCAN+rVV10": -0.14}}, {"quantity": "reverse barrier", "definition": "The energy of the saddle less that of the path's end.", "eV": {"r²SCAN+rVV10": 0.9, "HSE06-D3(BJ)": 0.99, "rev-vdW-DF2": 0.82, "RPBE": 0.87, "ωB97M-V": 0.92}, "agreement": "The slab's 4 methods with dispersion span 0.17 eV, or 19% of r²SCAN+rVV10's value.", "zero_point_term_to_add_eV": {"r²SCAN+rVV10": -0.1}}, {"quantity": "largest rise", "definition": "Each method's own largest rise from one state to a later one, between the reactants and the products, among the states that it calculated. In r²SCAN+rVV10 it's from the surface before the step to the products apart. In r²SCAN+rVV10 its surface after the step lies 0.34 eV above the lowest product found, so a better way to the gas may need up to that much less.", "eV": {"r²SCAN+rVV10": 2.33, "HSE06-D3(BJ)": 2.24, "rev-vdW-DF2": 2.14, "RPBE": 1.72, "ωB97M-V": 2.35}, "agreement": "The slab's 4 methods with dispersion span 0.21 eV, or 9% of r²SCAN+rVV10's value.", "zero_point_term_to_add_eV": {"r²SCAN+rVV10": -0.12}}, {"quantity": "reaction energy", "definition": "The energy of the products apart less that of the surface before the step. It's negative where the step releases energy. The surface after was relaxed from this path's end, and may not be in its lowest form.", "eV": {"r²SCAN+rVV10": 2.33, "HSE06-D3(BJ)": 2.24, "rev-vdW-DF2": 2.14, "RPBE": 1.72, "ωB97M-V": 2.35}, "agreement": "The slab's 4 methods with dispersion agree on the sign, and span 0.21 eV, or 9% of r²SCAN+rVV10's value. RPBE, without dispersion, has the same sign as r²SCAN+rVV10.", "zero_point_term_to_add_eV": {"r²SCAN+rVV10": -0.12}}, {"quantity": "reaction energy to the lowest product found", "definition": "The same equation's energy, to the lowest product of a separate search over sites and conformers, which a learned potential proposed and DFT relaxed. No path to that product was calculated. This case's series take this value. Its route or site: directly. In it Zn97 is bonded to O121, O89, O106 and Cl131; Zn103 is bonded to O125, O112, O95 and Cl131; Zn119 is bonded to O105, O111, Cl129 and Cl131; O121 is bonded to Zn97, Zn99 and Zn113. The lowest product also has Zn97–Cl131, Zn103–Cl131 and Zn119–Cl131 formed, and Zn120–Cl131 parted, which its energy includes.", "eV": {"r²SCAN+rVV10": 1.99, "HSE06-D3(BJ)": 1.94, "rev-vdW-DF2": 1.81, "RPBE": 1.49, "ωB97M-V": 2.03}, "agreement": "The slab's 4 methods with dispersion agree on the sign, and span 0.22 eV, or 11% of r²SCAN+rVV10's value. RPBE, without dispersion, has the same sign as r²SCAN+rVV10."}, {"quantity": "reaction energy before anything leaves", "definition": "The energy of the path's end less that of the surface before the step.", "eV": {"r²SCAN+rVV10": 1.04, "HSE06-D3(BJ)": 1.0, "rev-vdW-DF2": 0.96, "RPBE": 0.85, "ωB97M-V": 1.18}, "agreement": "The slab's 4 methods with dispersion agree on the sign, and span 0.22 eV, or 21% of r²SCAN+rVV10's value. RPBE, without dispersion, has the same sign as r²SCAN+rVV10.", "zero_point_term_to_add_eV": {"r²SCAN+rVV10": -0.04}}, {"quantity": "desorption energy of what leaves", "definition": "The energy of the products apart less that of the path's end. It includes the surface's relaxation afterwards, and no barrier to it was searched for. In r²SCAN+rVV10 its surface after the step lies 0.34 eV above the lowest product found, so a better way to the gas may need up to that much less.", "eV": {"r²SCAN+rVV10": 1.3, "HSE06-D3(BJ)": 1.23, "rev-vdW-DF2": 1.19, "RPBE": 0.87, "ωB97M-V": 1.17}, "agreement": "The slab's 4 methods with dispersion agree on the sign, and span 0.13 eV, or 10% of r²SCAN+rVV10's value. RPBE, without dispersion, has the same sign as r²SCAN+rVV10.", "zero_point_term_to_add_eV": {"r²SCAN+rVV10": -0.08}}], "rate_constants": {"about": "log₁₀ of rates in s⁻¹ over one saddle at one site, by harmonic transition-state theory. Each takes its method's energies, and r²SCAN+rVV10's quantum vibrations of the atoms that the zero-point terms cover, with those under 50 cm⁻¹ raised to that. The spread is that of the methods with dispersion. It isn't the whole error, since tunnelling, other paths, anharmonic motion and the other atoms' entropy are left out. None is given where a barrier is too low for the theory, or from a molecule that the method binds by under 3kT. They haven't been checked against measurements, and aren't rates of growth or etching.", "tables": [{"of": "From the surface before the step over the saddle. The products lie above this saddle, so the whole step can be far slower.", "rates": [{"celsius": 25, "log10_per_second": {"r²SCAN+rVV10": -17.5, "HSE06-D3(BJ)": -18.4, "rev-vdW-DF2": -14.8, "RPBE": -13.8, "ωB97M-V": -20.1}, "spread_in_decades": 5.3}, {"celsius": 250, "log10_per_second": {"r²SCAN+rVV10": -4.2, "HSE06-D3(BJ)": -4.7, "rev-vdW-DF2": -2.7, "RPBE": -2.1, "ωB97M-V": -5.8}, "spread_in_decades": 3.1}, {"celsius": 600, "log10_per_second": {"r²SCAN+rVV10": 2.8, "HSE06-D3(BJ)": 2.5, "rev-vdW-DF2": 3.7, "RPBE": 4.1, "ωB97M-V": 1.9}, "spread_in_decades": 1.8}]}, {"of": "Backwards from the path's end over the saddle.", "rates": [{"celsius": 25, "log10_per_second": {"r²SCAN+rVV10": -0.9, "HSE06-D3(BJ)": -2.3, "rev-vdW-DF2": 0.5, "RPBE": -0.3, "ωB97M-V": -1.1}, "spread_in_decades": 2.8}, {"celsius": 250, "log10_per_second": {"r²SCAN+rVV10": 5.1, "HSE06-D3(BJ)": 4.3, "rev-vdW-DF2": 5.9, "RPBE": 5.5, "ωB97M-V": 5.0}, "spread_in_decades": 1.6}, {"celsius": 600, "log10_per_second": {"r²SCAN+rVV10": 8.4, "HSE06-D3(BJ)": 7.9, "rev-vdW-DF2": 8.8, "RPBE": 8.6, "ωB97M-V": 8.3}, "spread_in_decades": 0.9}]}]}, "states": {"about": "All of these are r²SCAN+rVV10's, unless a key names another method. An atom's number is its place in the cell, and a bonded neighbour is any atom within about 1.3 times the sum of the covalent radii, which at a saddle can be a mere contact. Energies count from the surface before the step, with any arriving gas far away. An imaginary wavenumber is from DFT's curvature along a direction that the optimiser's model gave, so its size is a lower limit. Stiff vibrations are the harmonic ones above 1300 cm⁻¹, of the atoms around the reacting bonds alone. A slab's gap and edges are those of the whole thin slab at its k-points, surface states and underside included, so they aren't the material's own. Where a molecule has no bound empty level, its LUMO is a state of its box. The dipole is the whole cell's, and is positive where its positive end is on top.", "in_order": [{"state": "the surface before the step", "is": "a minimum", "energy_eV": 0.0, "lengths_Å": {"O127–H130": 3.26, "O121–H130": 0.97, "O127–Zn97": 1.99, "O127–Zn103": 2.02, "O127–Zn119": 2.02}, "stiff_vibrations_per_cm": [3349, 3738], "bonded_neighbours_Å": {"Zn97": "O106 1.92, O89 1.93, O127 1.99, O121 2.02", "Zn103": "O125 1.90, O112 1.94, O95 1.99, O127 2.02", "Zn119": "O111 1.94, O105 1.95, O127 2.02, Cl129 2.36", "O121": "H130 0.97, Zn97 2.02, Zn99 2.04, Zn113 2.08", "O127": "H132 0.99, Zn97 1.99, Zn119 2.02, Zn103 2.02", "H130": "O121 0.97"}, "bader_charges_e": {"Zn97": 1.31, "Zn103": 1.3, "Zn119": 1.29, "O121": -1.25, "O127": -1.27, "H130": 0.59}, "gap_eV": {"r²SCAN+rVV10": 1.3, "HSE06-D3(BJ)": 2.59}, "band_edges_from_the_vacuum_eV": {"r²SCAN+rVV10": {"highest_filled": -6.32, "lowest_empty": -5.02}, "HSE06-D3(BJ)": {"highest_filled": -7.18, "lowest_empty": -4.6}}, "dipole_e_Å": -0.31}, {"state": "the path's start", "is": "a minimum", "energy_eV": 0.0, "lengths_Å": {"O127–H130": 3.26, "O121–H130": 0.97, "O127–Zn97": 1.99, "O127–Zn103": 2.02, "O127–Zn119": 2.02}}, {"state": "the saddle", "is": "a saddle", "energy_eV": 1.94, "lengths_Å": {"O127–H130": 1.18, "O121–H130": 1.32, "O127–Zn97": 2.11, "O127–Zn103": 3.04, "O127–Zn119": 2.08}, "angles_deg": {"O121–H130–O127": 149, "Zn97–O127–H130": 66, "Zn103–O127–H130": 153, "Zn119–O127–H130": 103}, "imaginary_wavenumber_per_cm": 983, "stiff_vibrations_per_cm": [1469, 1604, 3187], "bonded_neighbours_Å": {"Zn97": "O89 1.89, O106 1.90, O121 1.98, O127 2.11", "Zn103": "O125 1.85, O112 1.89, O95 1.95", "Zn119": "O111 1.95, O105 1.95, O127 2.08, Cl129 2.34", "O121": "Zn99 1.97, Zn113 1.97, Zn97 1.98", "O127": "H132 0.99, H130 1.18, Zn119 2.08, Zn97 2.11", "H130": "O127 1.18"}, "bader_charges_e": {"Zn97": 1.27, "Zn103": 1.25, "Zn119": 1.3, "O121": -1.29, "O127": -1.28, "H130": 0.62}, "gap_eV": {"r²SCAN+rVV10": 1.29, "HSE06-D3(BJ)": 2.57}, "dipole_e_Å": -0.45}, {"state": "the path's end", "is": "a minimum", "energy_eV": 1.04, "lengths_Å": {"O127–H130": 1.01, "O121–H130": 3.34, "O127–Zn97": 2.09, "O127–Zn103": 2.09, "O127–Zn119": 3.34}, "stiff_vibrations_per_cm": [1626, 2709, 2969], "bonded_neighbours_Å": {"Zn97": "O121 1.88, O106 1.95, O89 1.97, O127 2.09", "Zn103": "O125 1.88, O112 1.95, O95 1.97, O127 2.09", "Zn119": "O111 2.00, O105 2.00, O128 2.01, Cl129 2.17", "O121": "Zn113 1.85, Zn97 1.88, Zn99 1.92", "O127": "H130 1.01, H132 1.02, Zn97 2.09, Zn103 2.09", "H130": "O127 1.01"}, "bader_charges_e": {"Zn97": 1.3, "Zn103": 1.3, "Zn119": 1.26, "O121": -1.24, "O127": -1.26, "H130": 0.62}, "gap_eV": {"r²SCAN+rVV10": 1.31, "HSE06-D3(BJ)": 2.61}, "dipole_e_Å": -0.55, "other_bonds_since_the_reactants": "Zn119–O128 formed, and Zn113–Cl129 parted"}, {"state": "the surface after the step", "is": "a minimum", "bonded_neighbours_Å": {"Zn97": "O121 1.89, O106 1.94, O89 2.00, Cl129 2.39", "Zn103": "O125 1.89, O112 1.94, O95 2.00, Cl129 2.40", "Zn119": "O111 1.91, O105 1.91, O128 2.09, Cl129 2.45", "O121": "Zn113 1.84, Zn97 1.89, Zn99 1.91"}, "bader_charges_e": {"Zn97": 1.26, "Zn103": 1.26, "Zn119": 1.29, "O121": -1.24}, "gap_eV": {"r²SCAN+rVV10": 1.3, "HSE06-D3(BJ)": 2.59}, "band_edges_from_the_vacuum_eV": {"r²SCAN+rVV10": {"highest_filled": -6.59, "lowest_empty": -5.29}, "HSE06-D3(BJ)": {"highest_filled": -7.44, "lowest_empty": -4.85}}, "dipole_e_Å": -0.51, "other_bonds_since_the_reactants": "Zn97–Cl129, Zn103–Cl129 and Zn119–O128 formed, and Zn113–Cl129 parted"}, {"state": "the leaving gas", "is": "a molecule of H₂O", "lengths_Å": {"O127–H130": 0.96}, "stiff_vibrations_per_cm": [1641, 3812, 3912], "bonded_neighbours_Å": {"O127": "H130 0.96, H132 0.96", "H130": "O127 0.96"}, "bader_charges_e": {"O127": -1.13, "H130": 0.57}, "homo_lumo_gap_eV": {"r²SCAN+rVV10": 7.22, "HSE06-D3(BJ)": 7.97}}]}, "structures": {"about": "Positions in Å of the reacting groups and the atoms that hold them, with the vacuum along +z. The minima and saddles are r²SCAN+rVV10's. The slab is periodic in its plane, so two bonded atoms may be printed a cell apart.", "the path's start": "O89 12.90 4.54 12.50; O95 9.68 4.52 12.56; Zn97 12.87 5.20 14.31; Zn99 16.19 5.19 14.44; Zn103 9.60 5.20 14.43; O105 12.90 1.93 14.20; O106 12.91 7.12 14.30; O111 9.76 1.94 14.47; O112 9.74 7.13 14.41; Zn113 14.38 2.43 15.34; Zn119 11.41 2.44 15.35; O121 14.48 4.50 15.31; O125 8.07 4.53 15.33; O127 11.29 4.45 15.26; O128 11.31 -0.69 15.23; Cl129 12.93 2.28 17.15; H130 14.38 4.79 16.23; H132 11.37 4.90 16.14", "the saddle": "O89 12.88 4.53 12.40; O95 9.69 4.53 12.60; Zn97 13.01 5.27 14.13; Zn99 16.02 5.08 14.59; Zn103 9.40 5.32 14.37; O105 12.92 1.91 14.19; O106 12.85 7.15 14.35; O111 9.84 2.01 14.53; O112 9.69 7.18 14.31; Zn113 14.43 2.44 15.34; Zn119 11.51 2.33 15.47; O121 14.33 4.42 15.34; O125 8.05 4.49 15.34; O127 11.95 4.35 15.70; O128 11.32 -0.67 15.21; Cl129 13.05 1.83 17.16; H130 13.12 4.36 15.85; H132 11.54 4.97 16.36", "the path's end": "O89 12.88 4.56 12.59; O95 9.70 4.56 12.59; Zn97 12.99 5.28 14.42; Zn99 16.14 5.15 14.51; Zn103 9.59 5.27 14.42; O105 12.89 1.91 14.37; O106 12.83 7.22 14.37; O111 9.69 1.91 14.38; O112 9.75 7.22 14.37; Zn113 14.45 2.75 15.03; Zn119 11.29 1.56 15.52; O121 14.49 4.58 15.31; O125 8.09 4.57 15.32; O127 11.29 4.90 15.58; O128 11.29 -0.40 15.11; Cl129 11.34 2.59 17.43; H130 11.30 4.08 16.16; H132 11.29 5.65 16.27"}, "run_times": ["search for the lowest product with the learned potential PET-MAD and D3(BJ), 3 runs (130 to 132 atoms): 184 to 255 s each on 16 vCPUs (AMD EPYC).", "r²SCAN+rVV10 relaxation, with the learned potential PET-MAD choosing the steps, 14 runs (128 to 132 atoms): 33 to 236 s each on 16 vCPUs (AMD EPYC, Intel Xeon).", "r²SCAN+rVV10 single point, with a search for lower electronic states, 18 runs (128 to 132 atoms): 49 to 246 s each on 16 vCPUs (AMD EPYC, Intel Xeon).", "r²SCAN+rVV10 relaxation of a molecule in the DFT code, with the learned potential PET-MAD choosing the steps, 2 runs (2 to 3 atoms): 11 to 16 s each on 8 vCPUs (AMD EPYC).", "r²SCAN+rVV10 single point of a molecule in the DFT code, with a search for lower electronic states, 2 runs (2 to 3 atoms): 15 to 17 s each on 8 vCPUs (AMD EPYC).", "relaxations with the learned potential PET-MAD and D3(BJ), 3 runs (129 to 132 atoms): 156 to 315 s each on 8 vCPUs (AMD EPYC, Intel Xeon).", "search for the step's paths with the learned potential PET-MAD and D3(BJ) (132 atoms): 489 s on 16 vCPUs (Intel Xeon).", "starts for a second search with the learned potential PET-MAD and D3(BJ) (132 atoms): 433 s on 8 vCPUs (AMD EPYC).", "searches for saddles and their ends with a learned potential, and not DFT (132 atoms): 18 s on one shared H100.", "single points on a second search's paths with the learned potential PET-MAD and D3(BJ) (132 atoms): 73 s on 4 vCPUs (AMD EPYC).", "r²SCAN+rVV10 search for saddles and their ends in the DFT code, with the learned potential PET-MAD choosing the steps (132 atoms): 432 s on 16 vCPUs (AMD EPYC).", "first guesses at the step's saddles with the learned potential PET-MAD and D3(BJ) (132 atoms): 216 s on 16 vCPUs (Intel Xeon).", "relaxations with a learned potential, and not DFT (129 atoms): 9 s on one shared H100.", "checks of the proposed structures with the learned potential PET-MAD and D3(BJ) (132 atoms): 23 s on 8 vCPUs (Intel Xeon).", "rev-vdW-DF2 single point, with a search for lower electronic states, 2 runs (129 to 132 atoms): 48 to 52 s each on 16 vCPUs (AMD EPYC).", "RPBE single point, with a search for lower electronic states, 2 runs (129 to 132 atoms): 28 to 30 s each on 16 vCPUs (AMD EPYC).", "HSE06-D3(BJ) single point, with a search for lower electronic states, 2 runs (129 to 132 atoms): 17 to 18 s each on one H200.", "ωB97M-V single point, with a search for lower electronic states, 2 runs (129 to 132 atoms): 26 s each on one H200.", "rev-vdW-DF2 single point of a molecule in the DFT code, with a search for lower electronic states (3 atoms): 24 s on 8 vCPUs (Intel Xeon).", "RPBE single point of a molecule in the DFT code, with a search for lower electronic states (3 atoms): 8 s on 8 vCPUs (AMD EPYC).", "HSE06-D3(BJ) single point of a molecule in the DFT code, with a search for lower electronic states (3 atoms): 20 s on 8 vCPUs (Intel Xeon).", "ωB97M-V single point of a molecule in the DFT code, with a search for lower electronic states (3 atoms): 67 s on 8 vCPUs (Intel Xeon).", "rev-vdW-DF2 single points on 3 structures in the DFT code, with a search for lower electronic states (132 atoms): 125 s on 16 vCPUs (AMD EPYC).", "RPBE single points on 3 structures in the DFT code, with a search for lower electronic states (132 atoms): 115 s on 16 vCPUs (AMD EPYC).", "HSE06-D3(BJ) single points on 3 structures in the DFT code, with a search for lower electronic states (132 atoms): 41 s on one H200.", "ωB97M-V single points on 3 structures in the DFT code, with a search for lower electronic states (132 atoms): 93 s on one H100.", "r²SCAN+rVV10 force constants by finite differences in the DFT code, 4 runs (129 to 132 atoms): 550 to 737 s each on 16 vCPUs (AMD EPYC).", "r²SCAN+rVV10 force constants by finite differences in the DFT code (3 atoms): 39 s on 8 vCPUs (AMD EPYC)."]}